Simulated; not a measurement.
{"material": "amorphous Al₆₇Mg₂₄Si₉ oxide", "family": "silicate glasses and oxynitrides", "design": {"base": "Al", "second": "Mg", "second_percent": 24, "third": "Si", "third_percent": 9, "fourth": null, "fourth_percent": 0, "nitrogen": 0}, "nominal_atomic_percent": {"Al": 27.63, "Mg": 9.9, "O": 58.76, "Si": 3.71}, "method": "One cell of this glass, which learned potentials quenched from the melt and DFT then relaxed. One cell's values scatter about the glass's. Springs kept the hot anions from pairing. So fast a quench leaves more disorder than a real glass has, and the composition may really crystallise or unmix. VASP then calculated the cells in r²SCAN+rVV10 at one k-point, without spin. A cell counts as relaxed if no force is over 0.15 eV/Å. A learned potential proposes how the ions follow a strain or a field, and directions in which it slides are pinned. That can leave one cell's modulus a fifth too high. The moduli are Voigt's averages, an upper bound. Neighbours are counted within 1.32 times the cation's usual distance to its three nearest anions, and their means are over the cations. The mean bond length averages each kind of bond's median. The formation energy is from the elements' crystals and molecules, whose runs had their own cutoff and k-meshes, with no correction. The electrons' responses are plain r²SCAN's. The spectrum is of independent electrons on a finer mesh, with the empty bands raised by HSE06's shift. Tauc's line is fitted where α is 30,000 to 200,000 per cm, and no gap is given where it ends well below the cells' lowest transitions. The index is at 633 nm, from ε∞ in a finite field, with that spectrum's dispersion.", "check_against_measurements": {"summary": "Against measurements on dense films and bulk glasses of oxides and oxynitrides, this method's mean error, and its root-mean-square error in a change, were: density 1% low and 5% (45 cases); Young's modulus 18% low and 21% (29 cases); index 1% high and 3% (34 cases); dielectric constant κ 3% low and 37% (76 cases); Tauc gap 13% low and 23% (31 cases, and 1 with no value). Over amorphous materials of all sorts, they were 1% high and 2% for 50 bond lengths, and 1% high and 13% for 53 coordination numbers. No formation energy or thermal conductivity was compared.", "properties": {"density": {"bar": "met", "least_change_taken_as_resolved": "12%"}, "Young's modulus": {"bar": "missed, with an error in a change of 21% (23% among films), against a bar of 11% and 64% for predicting no change", "least_change_taken_as_resolved": "26%"}, "refractive index": {"bar": "missed, with an error in a change of 4.1% among films, against a bar of 3.5% and 19% for predicting no change", "least_change_taken_as_resolved": "7%"}, "dielectric constant κ": {"bar": "missed, with an error in a change of 37% (45% among films), against a bar of 15% and 90% for predicting no change", "least_change_taken_as_resolved": "57%"}, "Tauc gap": {"bar": "missed, with an error in a change of 23%, against a bar of 9% and 39% for predicting no change", "least_change_taken_as_resolved": "26%"}, "mean bond length": {"bar": "missed, with an error in a change of 2.7% among films, against a bar of 2% and 22% for predicting no change", "least_change_taken_as_resolved": "4%"}, "mean coordination number": {"bar": "missed, with an error in a change of 13% (15% among films), against a bar of 10% and 69% for predicting no change", "least_change_taken_as_resolved": "17%"}}}, "atoms_in_the_cell": {"Al": 28, "Mg": 10, "O": 60, "Si": 4}, "density_g_per_cm3": 3.047, "youngs_modulus_gpa": 136.115, "mean_coordination": 4.476, "mean_bond_length_angstrom": 1.843, "formation_energy_ev_per_atom": -3.138, "bulk_modulus_gpa": 106.762, "shear_modulus_gpa": 52.86, "failures": [], "structure_from_the_learned_potential": {"cubic_cell_side_angstrom": 10.421, "positions_angstrom": {"Al": [[3.466, 1.546, 1.057], [6.628, 2.915, 7.717], [4.335, 9.732, 2.402], [1.956, 7.714, 9.209], [1.336, 6.007, 3.798], [6.905, 7.376, 1.521], [7.975, 5.007, 9.957], [9.807, 3.128, 8.291], [7.01, 2.988, 4.591], [9.04, 3.828, 2.028], [8.39, 6.31, 7.29], [4.009, 4.163, 0.8], [8.806, 0.749, 8.393], [4.287, 4.853, 3.846], [8.171, 0.175, 5.118], [2.859, 9.956, 6.396], [4.674, 1.088, 8.23], [6.259, 8.491, 4.618], [9.275, 4.203, 5.331], [5.415, 5.507, 8.168], [5.61, 8.091, 7.532], [2.987, 1.765, 4.136], [4.744, 8.846, 10.303], [1.041, 2.691, 0.529], [5.405, 0.45, 5.406], [6.539, 2.368, 0.35], [0.139, 1.207, 3.196], [7.089, 5.815, 4.308]], "Mg": [[7.903, 8.266, 9.414], [3.451, 6.981, 1.627], [1.742, 3.793, 5.45], [0.175, 8.768, 7.491], [1.73, 0.563, 8.757], [0.785, 9.661, 0.842], [2.916, 6.765, 6.313], [9.181, 8.174, 3.043], [0.115, 1.322, 6.114], [0.835, 5.343, 8.428]], "O": [[6.698, 6.652, 7.572], [7.389, 6.605, 0.019], [4.313, 6.89, 7.651], [0.012, 1.411, 8.355], [8.699, 0.1, 6.792], [4.892, 4.011, 7.262], [3.519, 3.377, 4.389], [3.653, 0.76, 5.424], [6.626, 4.432, 8.933], [8.43, 3.748, 3.717], [7.824, 8.878, 1.448], [5.882, 1.85, 9.225], [8.428, 5.807, 5.574], [2.924, 5.849, 4.564], [7.255, 1.087, 1.274], [4.956, 2.706, 1.038], [3.371, 7.78, 10.206], [1.117, 10.118, 3.449], [7.598, 3.408, 6.183], [10.368, 7.887, 1.415], [5.312, 9.721, 3.829], [5.702, 1.472, 6.863], [0.342, 4.828, 4.514], [1.638, 5.985, 2.068], [9.14, 5.065, 8.439], [8.562, 10.14, 9.799], [3.93, 4.682, 9.478], [0.683, 7.64, 4.043], [1.482, 7.18, 7.58], [2.586, 3.223, 1.125], [10.366, 2.639, 1.952], [4.32, 10.37, 0.642], [4.335, 5.309, 2.08], [6.0, 4.372, 4.129], [9.712, 0.159, 1.789], [5.984, 8.83, 9.089], [9.393, 1.161, 4.467], [6.777, 1.247, 4.583], [9.029, 7.787, 7.901], [5.804, 9.232, 6.205], [1.78, 1.032, 0.352], [7.72, 6.638, 2.883], [3.237, 2.197, 8.433], [1.298, 2.038, 4.457], [9.648, 5.275, 1.171], [1.226, 10.27, 6.757], [1.08, 6.391, 10.019], [2.309, 4.492, 7.296], [1.048, 9.194, 9.348], [7.756, 3.677, 0.763], [2.936, 8.565, 2.664], [7.96, 8.99, 4.433], [2.75, 8.599, 5.281], [3.675, 10.051, 7.988], [3.515, 0.938, 2.715], [0.533, 3.622, 9.563], [8.193, 2.393, 8.545], [5.269, 8.113, 1.49], [5.742, 6.862, 4.683], [10.289, 3.356, 6.564]], "Si": [[0.409, 6.387, 1.061], [1.858, 8.78, 3.893], [8.306, 10.36, 1.013], [3.503, 3.776, 8.121]]}}, "structure_relaxed_by_dft": {"cubic_cell_side_angstrom": 10.412, "positions_angstrom": {"Al": [[3.462, 1.543, 1.061], [6.624, 2.919, 7.708], [4.327, 9.724, 2.404], [1.97, 7.7, 9.191], [1.334, 5.996, 3.787], [6.897, 7.359, 1.523], [7.97, 4.995, 9.945], [9.805, 3.127, 8.286], [7.003, 2.983, 4.582], [9.027, 3.826, 2.023], [8.389, 6.312, 7.282], [3.996, 4.16, 0.803], [8.797, 0.75, 8.385], [4.285, 4.847, 3.841], [8.16, 0.183, 5.112], [2.858, 9.945, 6.389], [4.674, 1.092, 8.221], [6.258, 8.483, 4.616], [9.263, 4.194, 5.326], [5.421, 5.508, 8.144], [5.615, 8.092, 7.529], [2.982, 1.765, 4.137], [4.748, 8.837, 10.297], [1.036, 2.691, 0.531], [5.396, 0.453, 5.401], [6.525, 2.361, 0.36], [0.13, 1.211, 3.2], [7.085, 5.808, 4.314]], "Mg": [[7.919, 8.258, 9.431], [3.453, 6.98, 1.63], [1.733, 3.781, 5.442], [0.188, 8.751, 7.483], [1.73, 0.561, 8.747], [0.782, 9.652, 0.831], [2.932, 6.757, 6.294], [9.175, 8.172, 3.034], [0.108, 1.32, 6.112], [0.833, 5.338, 8.406]], "O": [[6.699, 6.654, 7.555], [7.38, 6.59, 0.021], [4.316, 6.888, 7.644], [0.015, 1.409, 8.347], [8.691, 0.101, 6.785], [4.884, 4.012, 7.25], [3.51, 3.378, 4.383], [3.647, 0.76, 5.424], [6.617, 4.431, 8.918], [8.42, 3.751, 3.708], [7.815, 8.86, 1.434], [5.877, 1.845, 9.223], [8.427, 5.803, 5.573], [2.928, 5.855, 4.542], [7.237, 1.081, 1.286], [4.945, 2.703, 1.044], [3.377, 7.766, 10.198], [1.1, 10.113, 3.468], [7.597, 3.406, 6.17], [10.351, 7.884, 1.401], [5.301, 9.708, 3.832], [5.698, 1.482, 6.853], [0.34, 4.818, 4.507], [1.637, 5.983, 2.057], [9.129, 5.06, 8.43], [8.566, 10.143, 9.797], [3.907, 4.672, 9.476], [0.677, 7.625, 4.038], [1.493, 7.169, 7.561], [2.578, 3.216, 1.135], [10.35, 2.633, 1.953], [4.313, 10.357, 0.647], [4.339, 5.305, 2.078], [5.993, 4.367, 4.127], [9.703, 0.152, 1.802], [5.997, 8.816, 9.091], [9.372, 1.185, 4.468], [6.762, 1.247, 4.573], [9.036, 7.778, 7.912], [5.814, 9.233, 6.204], [1.774, 1.029, 0.355], [7.713, 6.636, 2.89], [3.232, 2.191, 8.421], [1.294, 2.033, 4.466], [9.634, 5.268, 1.16], [1.226, 10.262, 6.752], [1.078, 6.386, 9.995], [2.304, 4.487, 7.277], [1.063, 9.182, 9.337], [7.747, 3.664, 0.76], [2.923, 8.565, 2.655], [7.956, 8.988, 4.424], [2.745, 8.589, 5.278], [3.677, 10.044, 7.979], [3.502, 0.935, 2.717], [0.535, 3.622, 9.556], [8.188, 2.396, 8.533], [5.264, 8.103, 1.497], [5.739, 6.855, 4.698], [10.283, 3.358, 6.56]], "Si": [[0.405, 6.382, 1.047], [1.85, 8.774, 3.891], [8.296, 10.35, 1.019], [3.495, 3.776, 8.112]]}}, "run_times": ["melt and quench on the learned potential PET-MAD-S 1.6 (with VASP's single points, to correct its pressure), 6 runs (99 to 102 atoms): 6,591 to 8,798 s each on 4 vCPUs (AMD EPYC).", "r²SCAN+rVV10 relaxation in VASP, 6 runs (99 to 102 atoms): 262 to 498 s each on 16 vCPUs (AMD EPYC).", "r²SCAN response to a field in VASP, 4 runs (99 to 102 atoms): 546 to 720 s each on 16 vCPUs (AMD EPYC).", "r²SCAN+rVV10 force constants in VASP, 4 runs (99 to 102 atoms): 366 to 611 s each on 16 vCPUs (AMD EPYC, Intel Xeon).", "r²SCAN+rVV10 elastic constants in VASP, 6 runs (99 to 102 atoms): 682 to 963 s each on 16 vCPUs (AMD EPYC, Intel Xeon).", "HSE06 levels in VASP, 4 runs (99 to 102 atoms): 93 to 1,022 s each on 16 vCPUs (AMD EPYC, Intel Xeon).", "r²SCAN optical spectrum in VASP, 4 runs (99 to 102 atoms): 429 to 587 s each on 16 vCPUs (AMD EPYC)."]}